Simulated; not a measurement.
{"formula": "YPd5P2", "space_group": "Immm", "property": "orbital make-up of the electronic states", "method": {"name": "r²SCAN, with Löwdin's projections of the states", "program": "our DFT code", "known_error": "In our tests on 61 crystals, our DFT code and VASP agreed within 0.05 eV on a centre and 1 point on a share nine times in ten, but another choice of orbitals often changes a share by 10 to 60% of itself, and typically moves a centre by 0.1 eV, or by 0.3 for an early metal's d and 0.7 for a metal's p."}, "notes": ["Our DFT code projects the states on free atoms' orbitals, made orthogonal by Löwdin's method, and our own script averages over energy, so counts and shares are approximate.", "A shell's centre is the mean energy of the middle 80% of its filled states, over all its element's atoms, and its marks are the means around their 10% and 90% points. Its count includes its share of the bonds, so a formally empty shell has one too.", "Energies are from the Fermi level, and states are counted down to −12 eV, or −17 for Y 4d and P 3p. A shell may have gaps between its marks, so its centre is a mean and needn't be a level. Weight in a distant band can pull a mark far out, and the centre too.", "Densities of states are of both spins, and are converged to about 5%, except beside narrow peaks and in dips. Those at the Fermi level are averaged over about 0.1 eV, so beside a steep edge they take in its tail.", "The rest of the states lies in shells that aren't named, such as most elements' outer s, or in no orbital, as between the atoms. Most metals' empty p shells aren't projected on, so their neighbours' counts and shares take in part of that weight.", "The d shell of Y is wide enough to take in part of the neighbours' states, so its weight in the filled states and at the Fermi level can be too high."], "values": {"filled_shells": {"Y 4d": {"electrons_per_atom": 1.9, "centre_eV": -2.93, "lower_mark_eV": -7.8, "upper_mark_eV": -0.4}, "Pd 4d": {"electrons_per_atom": 9.2, "centre_eV": -3.43, "lower_mark_eV": -5.6, "upper_mark_eV": -1.5}, "P 3p": {"electrons_per_atom": 3.6, "centre_eV": -4.91, "lower_mark_eV": -6.8, "upper_mark_eV": -0.8}}, "states_at_the_fermi_level_per_eV_per_atom": 0.5, "mean_states_per_eV_per_atom_in_ranges_from_the_fermi_level": {"−1.5 to 0 eV": 0.54, "−0.3 to 0 eV": 0.56, "0 to 0.3 eV": 0.44, "0 to 1.5 eV": 0.41}, "shares_at_the_fermi_level_percent": {"Pd 4d": 50, "P 3p": 25, "Y 4d": 12, "the rest": 13}, "states_at_the_fermi_level_per_eV_per_atom_of_its_element": {"Y 4d": 0.47, "Pd 4d": 0.4, "P 3p": 0.49}}, "structure": {"cell": {"a": 4.031, "b": 6.988, "c": 9.216}, "sites": [["Y", "2a", 0, 0, 0], ["Pd", "2d", 0.5, 0, 0.5], ["Pd", "8l", 0, 0.1995, 0.3475], ["P", "4j", 0.5, 0, 0.2471]], "relaxed_in": "r²SCAN", "starting_structure": "a calculated one from the Alexandria database"}, "ground_state": {"method": "r²SCAN", "program": "our DFT code", "energy_above_hull_meV_per_atom": 65, "magnetic_order": "none"}, "notes_on_the_results": {"notes": ["Within 1.5 eV of the Fermi level the density of states, per eV and atom and averaged over about 0.1 eV, is highest (0.68) at the lower end of that range. Within 1.5 eV of the Fermi level it is lowest (0.33) at the upper end of that range."]}, "run_times": {"this_property": ["Our DFT code, r²SCAN single point with density of states (8 atoms, 10×10×10 k-mesh, 19×19×19 k-mesh for the density of states): 52 s on 16 vCPUs (AMD EPYC)."]}}